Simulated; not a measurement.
{"formula": "C18H12Dy2O14", "space_group": "P-1", "property": "orbital make-up of the electronic states", "method": {"name": "r²SCAN+rVV10, with Löwdin's projections of the states", "program": "our DFT code", "known_error": "In our tests on 61 crystals, our DFT code and VASP agreed within 0.05 eV on a centre and 1 point on a share nine times in ten, but another choice of orbitals often changes a share by 10 to 60% of itself, and typically moves a centre by 0.1 eV, or by 0.3 for an early metal's d and 0.7 for a metal's p."}, "notes": ["Our DFT code projects the states on free atoms' orbitals, made orthogonal by Löwdin's method, and our own script averages over energy, so counts and shares are approximate.", "A shell's centre is the mean energy of the middle 80% of its filled states, over all its element's atoms, and its marks are the means around their 10% and 90% points. Its count includes its share of the bonds, so a formally empty shell has one too.", "What a shell has below the lowest energy that is counted, as in the 2s bands of N, O and F, is left out, so its count can be short.", "Energies are from the valence-band top, and states are counted down to −12 eV. A shell may have gaps between its marks, so its centre is a mean and needn't be a level. Weight in a distant band can pull a mark far out, and the centre too.", "The shares of the highest filled and the lowest empty state are means over any states that are degenerate with them. Those within 0.3 eV can differ, since a flatter band nearby can outweigh that state.", "The rest of the states lies in shells that aren't named, such as most elements' outer s, or in no orbital, as between the atoms. Most metals' empty p shells aren't projected on, so their neighbours' counts and shares take in part of that weight.", "The d shell of Dy is wide enough to take in part of the neighbours' states, so its weight in the filled states can be too high.", "The remaining notes are on the crystal's structure and ground state.", "Dy is calculated as trivalent, with its 4f electrons held in the core, so their moment and levels are left out. Its PAW file is pslibrary's, regenerated with an added f projector that was set by agreement with VASP.", "The gap in r²SCAN+rVV10 is usually too narrow, but the 4f levels that are left out, above all Pr's and Tb's, can really lie inside a wide gap, and make the real one narrower still."], "structure": {"cell": {"a": 7.028, "b": 7.487, "c": 10.1, "alpha": 75.06, "beta": 72.07, "gamma": 87.9}, "sites": [["Dy", "2i", 0.1862, 0.2844, 0.487], ["H", "2i", 0.2243, 0.4154, 0.1509], ["H", "2i", 0.1895, 0.8028, 0.0857], ["H", "2i", 0.3384, 0.3924, 0.8994], ["H", "2i", 0.2774, 0.6619, 0.3271], ["H", "2i", 0.4387, 0.8069, 0.8494], ["H", "2i", 0.4922, 0.5869, 0.3286], ["C", "2i", 0.0651, 0.4893, 0.8575], ["C", "2i", 0.126, 0.4508, 0.0851], ["C", "2i", 0.1296, 0.464, 0.7095], ["C", "2i", 0.1905, 0.4395, 0.9436], ["C", "2i", 0.2124, 0.9886, 0.2761], ["C", "2i", 0.3264, 0.8879, 0.0478], ["C", "2i", 0.3602, 0.9971, 0.1322], ["C", "2i", 0.419, 0.9286, 0.5569], ["C", "2i", 0.4655, 0.89, 0.916], ["O", "2i", 0.0354, 0.5326, 0.6205], ["O", "2i", 0.1142, 0.8358, 0.3437], ["O", "2i", 0.1961, 0.1278, 0.3246], ["O", "2i", 0.25, 0.9878, 0.6053], ["O", "2i", 0.2719, 0.3587, 0.675], ["O", "2i", 0.3578, 0.5517, 0.3309], ["O", "2i", 0.4722, 0.7655, 0.5908]], "relaxed_in": "r²SCAN+rVV10", "starting_structure": "a measured one from the Crystallography Open Database"}, "values": {"filled_shells": {"Dy 5d": {"electrons_per_atom": 1.2, "centre_eV": -4.14, "lower_mark_eV": -7.6, "upper_mark_eV": -1.2}, "H 1s": {"electrons_per_atom": 0.6, "centre_eV": -5.66, "lower_mark_eV": -9.1, "upper_mark_eV": -2.5}, "C 2p": {"electrons_per_atom": 2.5, "centre_eV": -4.65, "lower_mark_eV": -9.4, "upper_mark_eV": -0.7}, "O 2p": {"electrons_per_atom": 4.7, "centre_eV": -3.32, "lower_mark_eV": -7.2, "upper_mark_eV": -0.8}}, "shares_within_0.3_eV_of_the_valence_band_top_percent": {"O 2p": 77, "C 2p": 12, "Dy 5d": 1, "the rest": 10}, "shares_within_0.3_eV_of_the_conduction_band_bottom_percent": {"C 2p": 73, "O 2p": 21, "Dy 5d": 2, "the rest": 3}, "shares_of_the_highest_filled_state_percent": {"O 2p": 76, "C 2p": 14, "Dy 5d": 1, "the rest": 9}, "shares_of_the_lowest_empty_state_percent": {"C 2p": 73, "O 2p": 20, "Dy 5d": 2, "H 1s": 1, "the rest": 4}}, "ground_state": {"method": "r²SCAN+rVV10", "program": "our DFT code", "energy_above_hull_meV_per_atom": 135, "magnetic_order_without_4f_moments": "none"}, "run_times": {"this_property": ["Our DFT code, r²SCAN+rVV10 single point with density of states (46 atoms, 48 k-points, 432-point k-mesh for the density of states): 1.9 min on 16 vCPUs (AMD EPYC)."]}}